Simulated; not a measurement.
{"formula": "Cs3InCl4", "space_group": "Cmcm", "property": "electric field gradients and quadrupole couplings", "method": {"name": "r²SCAN+rVV10", "program": "dft", "known_error": "In our tests on 74 crystals, 83 quadrupole couplings of various elements lay typically 10% from the measured ones, and within 25% four times in five, though small ones can be far off."}, "notes": ["The gradients are for atoms at rest. Vzz is the tensor's principal value of largest size. A coupling is the size of eQVzz/h, for the isotope's tabulated quadrupole moment Q (Stone, IAEA, INDC(NDS)-0833, 2021). A site's number counts its element's sites in the structure's order.", "Spin–orbit coupling is left out, which can move the gradients at and beside In. In our tests it moved some heavy elements' by next to nothing, and Bi's in Bi₂Se₃ by over half.", "The remaining notes are on the crystal's structure and ground state.", "The gap of a halide in r²SCAN+rVV10 is typically 25 to 35% too narrow, by our tests."], "caution": "The crystal's structure or ground state is in some doubt; see the notes after the results.", "values": {"sites": {"Cs1": {"Vzz_1e21_V_per_m2": 0.84, "asymmetry": 0.58, "isotope": "133Cs", "quadrupole_coupling_size_MHz": 0.07, "highest_NQR_line_MHz": 0.014}, "Cs2": {"Vzz_1e21_V_per_m2": 1.64, "asymmetry": 0.68, "isotope": "133Cs", "quadrupole_coupling_size_MHz": 0.136, "highest_NQR_line_MHz": 0.028}, "In": {"Vzz_1e21_V_per_m2": -2.11, "asymmetry": 0.26, "isotope": "115In", "quadrupole_coupling_size_MHz": 39.4, "highest_NQR_line_MHz": 6.54}, "Cl1": {"Vzz_1e21_V_per_m2": 3.78, "asymmetry": 0.22, "Vzz_axis": "towards a neighbouring In", "isotope": "35Cl", "quadrupole_coupling_size_MHz": 7.46, "highest_NQR_line_MHz": 3.76}, "Cl2": {"Vzz_1e21_V_per_m2": 3.61, "asymmetry": 0.27, "Vzz_axis": "towards a neighbouring In", "isotope": "35Cl", "quadrupole_coupling_size_MHz": 7.13, "highest_NQR_line_MHz": 3.61}}}, "structure": {"cell": {"a": 11.36, "b": 8.285, "c": 11.431}, "sites": [["Cs", "4c", 0, 0.0752, 0.25], ["Cs", "8e", 0.2635, 0, 0], ["In", "4c", 0, 0.5941, 0.25], ["Cl", "8f", 0, 0.2346, 0.527], ["Cl", "8g", 0.2276, 0.7592, 0.25]], "relaxed_in": "r²SCAN+rVV10", "starting_structure": "a calculated one from the Alexandria database"}, "ground_state": {"method": "r²SCAN+rVV10", "program": "dft", "energy_above_hull_meV_per_atom": 34, "magnetic_order": "none"}, "notes_on_the_results": {"notes": ["By Löwdin's projections, Cl1's p orbital along the axis of Vzz holds 1.76 electrons, and the two across it 1.84 each on average; Cl2's p orbital along the axis of Vzz holds 1.78 electrons, and the two across it 1.83 each on average. These counts move charge from anions to cations, so they compare only between sites with like neighbours, and to about 0.03 electron. In our tests an imbalance of under 0.2 electron followed the gradient poorly.", "The remaining notes are on the crystal's structure and ground state.", "The crystal's relaxation moved far from the starting structure."]}, "run_times": {"this_property": ["r²SCAN+rVV10 single point with electric field gradients (16 atoms, 96 k-points): 12 s on 16 vCPUs (Intel Xeon).", "r²SCAN+rVV10 single point (16 atoms, 96 k-points): 18 s on 16 vCPUs (Intel Xeon).", "Together these used 8.0 vCPU-minutes."]}}